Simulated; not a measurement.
{"formula": "HfCoSb", "space_group": "F-43m", "property": "the elastic constants, and the bulk, shear and Young's moduli", "method": {"name": "small strains, starting from the crystal as relaxed in BEEF-vdW", "program": "VASP 6.6.1", "run_in": "BEEF-vdW", "as_run": ["VASP strained the relaxed crystal, in BEEF-vdW."], "in_general": "The cell is strained slightly along each independent direction, its atoms are relaxed, and the elastic constants are read from the stresses, in the ground state's own method and magnetic order. The moduli are Hill's means for a dense polycrystal at 0 K. They say how a perfect crystal gives at first, and nothing of when it yields or breaks. Our DFT code, VASP or ABINIT gives the forces and stresses, and our own scripts fit the constants to them. Outside our DFT code they also relax the atoms, and they correct VASP's stress for its cutoff."}, "notes": ["VASP strained the relaxed crystal, in BEEF-vdW."], "structure": {"cell": {"a": 6.085}, "sites": [["Hf", "4a", 0, 0, 0], ["Co", "4c", 0.25, 0.25, 0.25], ["Sb", "4b", 0.5, 0.5, 0.5]], "relaxed_in": "BEEF-vdW", "starting_structure": "a calculated one from the Open Quantum Materials Database"}, "values": {"bulk_modulus_in_GPa": 137, "shear_modulus_in_GPa": 81, "Young's_modulus_in_GPa": 202}, "notes_on_the_results": {"notes": ["Elastic constants in GPa (atoms relaxed under strains of about 1%): C₁₁ = 266, C₁₂ = 73.4, C₄₄ = 71.7.", "A polycrystal, by Hill's mean: bulk modulus 137 GPa, shear modulus 80.6 GPa, Young's modulus 202 GPa, Poisson's ratio 0.25."]}, "run_times": {"this_calculation": ["The learned potential PET-OMat, finite-difference Hessian to precondition DFT's relaxation, 2 runs (3 atoms): 10 s each on 4 vCPUs (AMD EPYC).", "VASP, BEEF-vdW relaxation in a fixed cell for the elastic constants, 2 runs (3 atoms, 7×7×7 k-mesh, 2 steps): 50 to 86 s each on 16 vCPUs (AMD EPYC).", "Together these used 38 vCPU-minutes."]}}